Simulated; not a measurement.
{"formula": "Cs2WS4", "space_group": "P2_1/m", "property": "Bader charges", "method": {"name": "r²SCAN+rVV10, with Bader's analysis of the density", "program": "our DFT code", "known_error": "In our tests on over 100 crystals, our DFT code's and VASP's mean charges of an element differed by 0.01 e in the median, and by about 0.3 e at most, in perchlorates, where our DFT code's match a calculation with all the electrons."}, "notes": ["Sites are numbered by element in the order of the structure's list, and are given only where an element's atoms differ by 0.05 e or more.", "A Bader charge is not an oxidation state: in a salt it's usually smaller, and in an alloy it also counts how the atoms share the space.", "Our own script averages the atoms' charges, and gives any maximum of the density on a bond between two like atoms of a non-metal or metalloid to those atoms.", "The values leave out spin–orbit coupling.", "The remaining notes are on the crystal's structure and ground state.", "The gap in r²SCAN+rVV10 is typically 20 to 30% too narrow, by our tests."], "caution": "The crystal's structure or ground state is in some doubt; see the notes after the results.", "values": {"mean_charges_e": {"Cs": 0.83, "W": 1.82, "S": -0.87}, "charges_of_unlike_sites_e": {"S1": -0.93, "S2": -0.88, "S3": -0.84}, "mean_basin_volumes_Å3": {"Cs": 37.7, "W": 15.2, "S": 35.6}}, "structure": {"cell": {"a": 6.962, "b": 7.16, "c": 10.019, "beta": 111.2}, "sites": [["Cs", "2e", 0.1186, 0.25, 0.3865], ["Cs", "2e", 0.3003, 0.25, 0.9845], ["W", "2e", 0.6607, 0.25, 0.7616], ["S", "2e", 0.8139, 0.25, 0.9972], ["S", "2e", 0.894, 0.25, 0.6616], ["S", "4f", 0.5341, 0.5021, 0.3045]], "relaxed_in": "r²SCAN+rVV10", "starting_structure": "a calculated one from the Alexandria database"}, "ground_state": {"method": "r²SCAN+rVV10", "program": "our DFT code", "energy_above_hull_meV_per_atom": 17, "magnetic_order": "none"}, "notes_on_the_results": {"notes": ["The remaining notes are on the crystal's structure and ground state.", "The crystal's relaxation moved far from the starting structure.", "The crystal lies 17 meV per atom above another structure of this formula, a measured one (COD 2214427) in space group Pnma."]}, "run_times": {"this_property": ["Our DFT code, r²SCAN+rVV10 single point with Bader charges (14 atoms, 90 k-points): 20 s on 16 vCPUs (Intel Xeon)."]}}